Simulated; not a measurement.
{"material": "amorphous SiO₂/largely crystalline HfO₂ with an oxide layer of 75% W and 25% Yb", "family": "dipole layers between amorphous silica and largely crystalline hafnia", "design": {"dopant": "W", "codopant": "Yb", "share": 25}, "added_cations_1e14_per_cm2": {"W": 5.44, "Yb": 1.81}, "method": "Learned potentials made this structure. NEP89 quenched the two films, and PET-MAD relaxed them, and then, with every mass set to 25 u, melted the middle of the stack at 5000 K, held it at 3200 K for 4.5 ps, cooled it to 1400 K in 9 ps and then to 100 K, and relaxed it. r²SCAN in VASP at 420 eV (PAW, Γ point, dipole correction) then relaxed it for up to 12 steps, towards 0.12 eV/Å. Atoms tagged 0 stayed where the potentials put them, and those tagged 2 moved as one body. A threshold shift is the vacuum step of a blank, which is the same stack with a layer of HfO₂, less this stack's. The learned potential is poor for open 4f shells, so it melted Lu in place of Yb, and only the DFT relaxation tells the two apart. There Yb is trivalent, with its 4f electrons held in the core, so their levels are left out of the gap. Our DFT code has no PAW file of Eu, Gd or Yb with 4f in the core, so VASP calculated these cells. The undoped ones are our DFT code's.", "check_against_measurements": "This method missed its check: for six elements, differences between mean shifts were 0.32 V off, where 0.25 was allowed and predicting no change gives 0.44. That supports a large change's direction, and not its size. The other quantities are unchecked. No measured shift was compared for W. No measured shift was compared for Yb.", "limits": "There is no silicon channel, gate metal or fixed charge, and the layer was put at the interface by hand. The potentials have no explicit long-range electrostatics. PET-MAD's energies favour large dipoles more than r²SCAN's do, so it probably exaggerates differences between layers. The slab's free faces can set its gap. The melt's height is fixed by an assumed volume for each oxide, which the added thickness mostly repeats.", "note": "This is one small glass. Its step scatters from glass to glass by 0.6 to 1.2 V, depending on the layer, so only the mean of many is a prediction. A state's shares are of its weight inside VASP's PAW spheres, and another division would give other shares.", "zero_of_the_shifts": "The blank only adds HfO₂ to HfO₂, which should shift nothing, yet its vacuum step lies 0.26 ± 0.05 V from that of the stack with no layer, for an unknown cause. So the zero of these shifts is unsure by about that much, and those from the blank were mostly more negative than the measured ones. This layer's mean shift is negative from the blank and positive from the stack with no layer, so the calculation doesn't show which way it moves a threshold.", "threshold_shift_of_all_cells_V": {"mean": -0.183, "standard_error": 0.09, "cells": 126, "mean_from_the_stack_with_no_layer": 0.083}, "r2SCAN": {"vacuum_step_hafnia_less_silica_eV": -1.783, "slab_gap_eV": 2.94, "highest_filled_state_shares": {"O": 0.94, "Si": 0.0, "Hf": 0.06, "W": 0.0, "Yb": 0.0}, "lowest_empty_state_shares": {"O": 0.23, "Si": 0.0, "Hf": 0.04, "W": 0.72, "Yb": 0.01}, "threshold_shift_V": -0.145, "largest_force_left_eV_per_angstrom": 0.674, "dopants": {"W": {"effective_coordination_number": 4.52, "oxygen_bond_angstrom": 1.829, "share_of_its_oxygens_on_Si": 0.12, "share_of_its_oxygens_on_Hf": 0.4}, "Yb": {"effective_coordination_number": 5.29, "oxygen_bond_angstrom": 2.166, "share_of_its_oxygens_on_Si": 0.09, "share_of_its_oxygens_on_Hf": 0.27}}, "Si_O_Si_bridges": 46, "oxygens_on_one_Si": 4, "O_O_bonds": 0}, "structure_from_the_learned_potentials": {"cell_angstrom": [10.5, 10.5, 30.0], "elements": "O O O O Si O O Si Si Si O O Si O O O O Si Si O O O O O Si Si O Si O O O O O Si Si Si O Si Si Si Si O O O O O O Si O O O O O O O O O O Si Si Si O O Si O O Si O O O Si O O O O O Hf O O Hf O O O O Hf O O O O O O O Hf O Hf O Hf O O Hf O O Hf Hf Hf Hf O Hf Hf O O Hf O O Hf O O O O O O Hf Hf O Hf O O O O O Hf Hf Hf O O Hf O Hf O O Hf O O O W O O O W W W O O O O W O O O O O O Yb W O O O O O O O O Yb", "tags": "10110100000110001001000101100101011111111000110110010101111011101001000121111222212212211111221112221112111221121212212121112112121222221221122211111111111111111111111111111", "positions_angstrom": [[2.244, 6.979, 10.145], [8.428, 9.501, 7.311], [1.201, 2.411, 9.548], [1.842, 5.996, 12.555], [6.46, 1.243, 5.834], [8.489, 8.214, 12.262], [7.334, 5.438, 5.552], [0.918, 10.482, 6.349], [5.293, 10.36, 8.079], [8.407, 6.592, 6.01], [3.147, 2.494, 5.918], [7.554, 4.555, 14.269], [7.335, 8.228, 11.156], [2.041, 4.934, 5.888], [6.105, 4.55, 7.801], [6.341, 0.931, 7.427], [5.101, 10.371, 9.647], [0.314, 2.493, 8.161], [7.405, 8.448, 8.007], [1.778, 9.832, 9.914], [0.814, 1.424, 7.071], [8.409, 8.034, 5.179], [5.873, 8.886, 7.618], [4.709, 5.259, 10.017], [0.693, 5.272, 6.756], [5.126, 10.314, 11.258], [5.425, 1.304, 11.81], [3.574, 0.929, 5.963], [9.287, 2.164, 8.554], [5.383, 2.832, 9.676], [3.861, 0.274, 7.438], [3.675, 9.994, 11.795], [2.281, 0.068, 5.451], [0.444, 9.405, 9.102], [2.485, 7.228, 11.728], [0.596, 5.064, 12.067], [5.435, 5.258, 12.661], [0.818, 6.593, 9.51], [9.009, 1.289, 9.884], [6.422, 4.132, 13.237], [2.116, 10.004, 11.487], [7.872, 6.982, 7.502], [10.147, 10.115, 5.4], [5.003, 0.852, 5.165], [6.231, 9.281, 11.741], [10.408, 7.925, 9.459], [0.218, 3.897, 7.42], [6.317, 2.259, 10.88], [1.498, 0.944, 11.896], [9.927, 5.966, 5.984], [1.153, 6.205, 7.983], [6.602, 6.79, 10.971], [7.592, 0.254, 5.174], [1.688, 8.584, 12.191], [3.555, 4.084, 7.928], [7.444, 1.311, 10.201], [4.093, 7.207, 11.812], [6.946, 3.326, 11.926], [0.812, 2.217, 11.149], [6.264, 4.364, 6.17], [5.195, 6.118, 11.315], [9.756, 10.387, 9.6], [0.141, 5.512, 10.539], [4.898, 4.13, 8.842], [9.711, 1.982, 11.173], [6.743, 2.852, 5.72], [3.355, 4.049, 6.303], [1.169, 3.548, 11.974], [0.94, 9.397, 7.553], [4.732, 4.597, 5.614], [8.635, 9.6, 5.702], [7.623, 8.62, 9.598], [4.483, 9.437, 23.02], [5.798, 0.691, 21.177], [3.041, 0.74, 21.22], [0.218, 6.224, 18.384], [9.479, 4.347, 18.882], [7.252, 0.691, 24.78], [1.954, 9.436, 22.814], [0.712, 2.438, 24.402], [7.251, 7.693, 24.791], [2.115, 0.218, 17.221], [7.251, 4.186, 24.786], [4.808, 4.192, 24.828], [4.407, 0.652, 19.697], [4.808, 7.686, 24.831], [4.487, 2.44, 23.015], [8.419, 4.176, 21.154], [8.376, 7.713, 21.167], [8.304, 5.962, 19.164], [2.924, 4.164, 21.182], [3.534, 5.217, 15.907], [5.956, 2.438, 24.409], [9.73, 9.437, 23.023], [1.786, 5.967, 17.102], [7.886, 8.602, 16.917], [6.899, 2.538, 20.719], [4.809, 0.69, 24.831], [7.202, 5.946, 22.831], [5.955, 9.437, 24.412], [1.743, 3.949, 17.461], [3.127, 7.631, 21.139], [9.522, 0.606, 19.355], [0.706, 5.938, 24.405], [1.717, 2.505, 20.673], [1.623, 9.438, 20.687], [8.338, 0.71, 21.062], [3.368, 7.688, 23.3], [5.951, 5.939, 24.412], [0.572, 4.265, 20.217], [0.578, 7.549, 20.766], [8.615, 7.69, 23.313], [2.863, 2.0, 19.023], [7.201, 9.439, 22.827], [7.059, 5.79, 20.793], [4.485, 5.94, 23.012], [10.064, 4.192, 24.833], [0.355, 2.176, 18.698], [2.005, 7.691, 24.778], [5.562, 9.548, 19.245], [9.731, 5.941, 23.019], [1.903, 5.88, 20.648], [6.948, 9.435, 20.741], [0.534, 0.76, 20.797], [3.371, 4.189, 23.297], [5.858, 7.439, 20.519], [5.799, 3.833, 16.904], [1.958, 2.44, 22.814], [5.881, 4.264, 20.646], [2.005, 4.185, 24.771], [4.292, 7.834, 19.312], [3.373, 0.688, 23.297], [8.619, 4.19, 23.312], [10.064, 0.689, 24.831], [9.734, 2.442, 23.019], [0.71, 9.436, 24.404], [9.938, 5.226, 13.175], [8.622, 0.689, 23.309], [2.005, 0.686, 24.768], [0.254, 9.42, 19.082], [9.559, 7.734, 19.441], [1.955, 5.944, 22.818], [10.062, 7.686, 24.835], [7.207, 2.444, 22.825], [1.72, 2.144, 17.402], [3.076, 9.464, 19.316], [10.49, 9.012, 15.611], [0.597, 1.798, 16.059], [1.67, 9.396, 16.0], [9.373, 5.002, 15.015], [4.476, 3.735, 15.775], [8.302, 9.424, 19.267], [3.435, 2.375, 16.277], [2.948, 6.255, 18.902], [7.446, 2.004, 15.322], [6.224, 8.926, 16.539], [0.577, 5.499, 15.556], [9.119, 4.251, 16.811], [5.112, 7.723, 17.375], [2.376, 7.832, 16.581], [8.717, 6.634, 15.196], [2.475, 9.863, 14.573], [8.556, 8.586, 14.297], [9.162, 1.556, 15.337], [5.682, 2.053, 19.08], [9.166, 0.207, 14.216], [8.942, 0.959, 17.168], [9.708, 3.044, 14.465], [6.377, 8.723, 14.781], [5.859, 0.168, 16.828], [8.285, 2.592, 19.116], [5.23, 3.342, 14.167], [6.952, 1.972, 17.407]]}, "structure_after_r2SCAN": {"cell_angstrom": [10.5, 10.5, 30.0], "elements": "O O O O Si O O Si Si Si O O Si O O O O Si Si O O O O O Si Si O Si O O O O O Si Si Si O Si Si Si Si O O O O O O Si O O O O O O O O O O Si Si Si O O Si O O Si O O O Si O O O O O Hf O O Hf O O O O Hf O O O O O O O Hf O Hf O Hf O O Hf O O Hf Hf Hf Hf O Hf Hf O O Hf O O Hf O O O O O O Hf Hf O Hf O O O O O Hf Hf Hf O O Hf O Hf O O Hf O O O W O O O W W W O O O O W O O O O O O Yb W O O O O O O O O Yb", "tags": "10110100000110001001000101100101011111111000110110010101111011101001000121111222212212211111221112221112111221121212212121112112121222221221122211111111111111111111111111111", "positions_angstrom": [[2.176, 6.926, 10.216], [8.428, 9.501, 7.311], [1.236, 2.406, 9.516], [1.525, 6.073, 12.608], [6.46, 1.243, 5.834], [8.479, 7.771, 12.016], [7.334, 5.438, 5.552], [0.918, 10.482, 6.349], [5.293, 10.36, 8.079], [8.407, 6.592, 6.01], [3.147, 2.494, 5.918], [7.506, 4.223, 14.261], [7.271, 8.147, 11.051], [2.041, 4.934, 5.888], [6.105, 4.55, 7.801], [6.341, 0.931, 7.427], [5.14, 10.326, 9.655], [0.314, 2.493, 8.161], [7.405, 8.448, 8.007], [1.819, 9.784, 9.884], [0.814, 1.424, 7.071], [8.409, 8.034, 5.179], [5.873, 8.886, 7.618], [4.603, 5.127, 10.104], [0.693, 5.272, 6.756], [5.19, 10.266, 11.264], [5.438, 1.276, 11.772], [3.574, 0.929, 5.963], [9.287, 2.164, 8.554], [5.384, 2.773, 9.589], [3.861, 0.274, 7.438], [3.737, 9.879, 11.772], [2.281, 0.068, 5.451], [0.459, 9.386, 9.095], [2.35, 7.202, 11.801], [0.479, 4.983, 11.998], [5.64, 5.367, 12.665], [0.778, 6.56, 9.502], [9.038, 1.275, 9.882], [6.405, 4.044, 13.128], [2.181, 9.984, 11.438], [7.872, 6.982, 7.502], [10.147, 10.115, 5.4], [5.003, 0.852, 5.165], [6.355, 9.295, 11.783], [10.402, 7.914, 9.458], [0.218, 3.897, 7.42], [6.312, 2.21, 10.792], [1.626, 0.953, 11.839], [9.927, 5.966, 5.984], [1.153, 6.205, 7.983], [6.288, 6.914, 10.701], [7.592, 0.254, 5.174], [1.644, 8.632, 12.196], [3.555, 4.084, 7.928], [7.476, 1.262, 10.193], [3.937, 7.035, 11.966], [6.931, 3.332, 11.778], [0.883, 2.208, 11.115], [6.264, 4.364, 6.17], [5.084, 6.086, 11.327], [9.795, 10.382, 9.602], [0.074, 5.436, 10.462], [4.898, 4.13, 8.842], [9.78, 1.952, 11.165], [6.743, 2.852, 5.72], [3.355, 4.049, 6.303], [1.251, 3.556, 11.912], [0.94, 9.397, 7.553], [4.732, 4.597, 5.614], [8.635, 9.6, 5.702], [7.656, 8.661, 9.574], [4.271, 8.86, 22.716], [5.601, 0.105, 20.914], [2.865, 0.177, 20.936], [0.095, 5.586, 18.221], [9.304, 3.764, 18.724], [7.04, 0.113, 24.476], [1.742, 8.858, 22.51], [0.5, 1.86, 24.098], [7.04, 7.116, 24.488], [2.283, -0.271, 16.853], [7.04, 3.608, 24.482], [4.597, 3.614, 24.524], [4.234, 0.044, 19.436], [4.597, 7.108, 24.527], [4.276, 1.862, 22.711], [8.229, 3.588, 20.857], [8.151, 7.164, 20.844], [8.117, 5.354, 18.938], [2.722, 3.586, 20.902], [3.513, 4.816, 15.879], [5.745, 1.86, 24.105], [9.519, 8.859, 22.719], [1.662, 5.389, 16.95], [8.062, 7.485, 17.226], [6.733, 1.912, 20.422], [4.598, 0.112, 24.527], [6.991, 5.368, 22.527], [5.744, 8.86, 24.108], [1.703, 3.391, 17.286], [2.911, 7.061, 20.854], [9.39, 0.071, 19.134], [0.495, 5.36, 24.101], [1.599, 1.915, 20.397], [1.401, 8.812, 20.395], [8.162, 0.198, 20.835], [3.157, 7.11, 22.996], [5.74, 5.361, 24.108], [0.382, 3.625, 19.999], [0.365, 6.981, 20.448], [8.404, 7.112, 23.009], [2.802, 1.443, 18.757], [6.99, 8.862, 22.523], [6.829, 5.191, 20.501], [4.274, 5.362, 22.708], [9.852, 3.614, 24.529], [0.31, 1.532, 18.409], [1.793, 7.113, 24.474], [5.336, 8.918, 19.011], [9.52, 5.364, 22.715], [1.653, 5.304, 20.364], [6.735, 8.857, 20.473], [0.371, 0.173, 20.542], [3.16, 3.611, 22.993], [5.631, 6.818, 20.242], [5.769, 3.218, 16.669], [1.747, 1.863, 22.51], [5.711, 3.631, 20.334], [1.794, 3.607, 24.467], [4.073, 7.231, 19.046], [3.162, 0.11, 22.993], [8.408, 3.612, 23.008], [9.853, 0.112, 24.527], [9.523, 1.864, 22.715], [0.499, 8.858, 24.1], [9.744, 4.928, 13.011], [8.41, 0.111, 23.005], [1.793, 0.108, 24.464], [0.039, 8.859, 18.797], [9.278, 7.198, 19.085], [1.744, 5.367, 22.514], [9.851, 7.108, 24.532], [6.996, 1.866, 22.521], [1.682, 1.597, 17.128], [2.868, 8.872, 19.052], [10.868, 8.512, 15.074], [0.57, 1.253, 15.764], [1.984, 8.781, 15.744], [9.351, 4.518, 14.906], [4.421, 3.336, 15.55], [8.09, 9.001, 19.055], [3.356, 1.936, 15.903], [2.819, 5.594, 18.72], [7.389, 1.5, 15.042], [6.526, 8.05, 16.522], [0.643, 4.833, 15.316], [9.072, 3.706, 16.637], [5.138, 7.043, 17.177], [2.347, 7.268, 16.677], [8.945, 6.215, 15.203], [3.114, 8.898, 14.477], [8.939, 8.008, 13.967], [9.13, 1.073, 15.05], [5.596, 1.342, 18.759], [9.155, -0.313, 13.951], [8.914, 0.422, 16.849], [9.658, 2.596, 14.202], [6.874, 7.9, 14.782], [6.232, -0.692, 16.689], [8.171, 1.972, 18.839], [5.122, 3.226, 13.869], [6.895, 1.32, 17.117]]}, "run_times": ["melt and quench of 2 cells with the learned potential PET-MAD, 64 runs (173 atoms): 2,274 to 6,916 s each on 4 vCPUs (AMD EPYC, Intel Xeon).", "r²SCAN relaxation in VASP, 128 runs (173 atoms): 1,358 to 14,206 s each on 16 vCPUs (AMD EPYC, Intel Xeon).", "HSE06 single point in VASP, 4 runs (173 atoms): 2,264 to 3,886 s each on 16 vCPUs (AMD EPYC, Intel Xeon)."]}